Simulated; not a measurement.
{"material": "amorphous SiO₂/largely crystalline HfO₂ with an oxide layer of 50% Mg and 50% W, at 3.6×10¹⁴ cations/cm²", "family": "thinner and thicker dipole layers between amorphous silica and largely crystalline hafnia", "design": {"dopant": "Mg", "codopant": "W", "share": 50, "cations": 4}, "added_cations_1e14_per_cm2": {"Mg": 1.81, "W": 1.81}, "method": "Learned potentials made this structure. NEP89 quenched the two films, and PET-MAD relaxed them, and then, with every mass set to 25 u, melted the middle of the stack at 5000 K, held it at 3200 K for 4.5 ps, cooled it to 1400 K in 9 ps and then to 100 K, and relaxed it. r²SCAN at 500 eV (PAW, Γ point, dipole correction) then relaxed it for up to 12 steps, towards 0.12 eV/Å. Atoms tagged 0 stayed where the potentials put them, and those tagged 2 moved as one body. The undoped stacks' and crystalline oxides' values were calculated beforehand in the DFT code, with the same PAW files. A threshold shift is the vacuum step of a blank, which is the same stack with a layer of HfO₂, less this stack's. The blank's layer has as many cations as this one. What HSE06 adds to the blank is taken from a blank with eight. No cell was tested for whether bonds still join the silica to the hafnia.", "check_against_measurements": "At this dose the method failed its check. With La, Al and Y, mean shifts from the blank were 0.165 V off, where predicting no shift gives 0.166, though the three came out in the measured order. From the stack with no layer, which wasn't the check's zero, they were 0.05 V off. The measured values were interpolated or scaled from other doses, and the other elements and quantities are unchecked at this one. Measured with Mg alone, in other stacks: −0.2 V (Ritzenthaler et al., ICICDT 2015) and −0.5 V (Sato et al., VLSI Symposium 2008), both at unknown doses. No measured shift was compared for W.", "limits": "There is no silicon channel, gate metal or fixed charge, and the layer was put at the interface by hand. The potentials have no explicit long-range electrostatics. PET-MAD's energies favour large dipoles more than r²SCAN's do, so it probably exaggerates differences between layers. The slab's free faces can set its gap. The melt's height is fixed by an assumed volume for each oxide, which the added thickness mostly repeats.", "note": "This is one small glass. Its step scatters from glass to glass by 0.6 to 1.2 V, depending on the layer, so only the mean of many is a prediction. A state's shares are as the DFT code divides it among the atoms, and another division would give other shares.", "zero_of_the_shifts": "The blank only adds HfO₂ to HfO₂, which should shift nothing, yet its vacuum step lies 0.21 ± 0.05 V from that of the stack with no layer, for an unknown cause. So the zero of these shifts is unsure by about that much, and those from the blank were mostly more negative than the measured ones.", "threshold_shift_of_all_cells_V": {"mean": -0.209, "standard_error": 0.069, "cells": 128, "mean_from_the_stack_with_no_layer": 0.004}, "r2SCAN": {"vacuum_step_hafnia_less_silica_eV": -1.28, "slab_gap_eV": 4.411, "highest_filled_state_shares": {"O": 0.95, "Si": 0.0, "Hf": 0.04, "W": 0.0, "Mg": 0.0}, "lowest_empty_state_shares": {"O": 0.43, "Si": 0.0, "Hf": 0.15, "W": 0.41, "Mg": 0.01}, "threshold_shift_V": -0.422, "largest_force_left_eV_per_angstrom": 0.063, "dopants": {"Mg": {"effective_coordination_number": 4.33, "oxygen_bond_angstrom": 2.016, "share_of_its_oxygens_on_Si": 0.11, "share_of_its_oxygens_on_Hf": 0.89}, "W": {"effective_coordination_number": 3.98, "oxygen_bond_angstrom": 1.798, "share_of_its_oxygens_on_Si": 0.0, "share_of_its_oxygens_on_Hf": 0.67}}, "Si_O_Si_bridges": 47, "oxygens_on_one_Si": 2, "O_O_bonds": 0}, "structure_from_the_learned_potentials": {"cell_angstrom": [10.5, 10.5, 28.0], "elements": "O Si Si O O Si Si O O Si O O Si O O O O O Si O O O O O O O O O Si O O Si O O O Si Si O O O Si O O O Si O O Si O O Si Si Si O Si O O O O Si O O Si Si Si O Si Si O O O O O O Hf O Hf Hf O O O O Hf Hf O Hf O O O O O O Hf Hf O O Hf Hf O O Hf O O Hf Hf O O O O Hf Hf O O Hf O O Hf O O O O O Hf O O Hf O Hf O Hf O O O O Hf O O O Hf O O O O Hf O W Mg O Mg W O O O O O O", "tags": "011101000001011010001111010101010000000011110111101000111001010111011001112211222121221112221211221122122221111211211122121212111222221211221121111111111111", "positions_angstrom": [[0.079, 10.281, 7.675], [7.856, 3.07, 11.465], [7.008, 5.765, 10.777], [0.674, 3.418, 9.781], [1.404, 2.57, 7.471], [6.61, 3.445, 9.048], [5.028, 10.358, 7.039], [2.867, 2.865, 5.361], [10.083, 4.404, 7.694], [9.795, 4.608, 6.083], [2.537, 8.238, 8.443], [7.866, 2.817, 9.857], [1.362, 2.436, 5.849], [9.151, 8.978, 11.85], [4.704, 0.521, 11.019], [9.0, 10.304, 5.516], [7.92, 7.062, 10.52], [5.268, 10.115, 8.618], [1.043, 3.939, 8.271], [8.203, 4.44, 5.732], [8.745, 9.174, 9.255], [5.64, 6.235, 11.495], [1.273, 1.848, 11.729], [0.786, 8.75, 10.334], [4.459, 1.349, 6.735], [9.719, 0.586, 15.16], [0.972, 0.906, 5.459], [4.483, 8.324, 10.364], [0.024, 10.211, 6.037], [1.777, 5.589, 16.744], [4.045, 9.175, 6.506], [5.064, 2.096, 11.236], [6.815, 3.069, 7.515], [0.403, 8.743, 5.516], [2.076, 5.134, 7.876], [9.358, 0.05, 8.727], [3.682, 5.298, 8.098], [0.218, 3.483, 5.322], [10.279, 6.094, 5.633], [7.656, 1.917, 5.396], [4.284, 6.774, 10.812], [0.948, 9.481, 13.046], [7.732, 4.669, 11.733], [1.714, 4.508, 12.076], [0.621, 7.326, 6.256], [3.951, 5.652, 9.656], [3.798, 2.796, 11.993], [5.273, 9.731, 10.196], [6.749, 9.494, 10.807], [2.228, 7.192, 6.045], [0.224, 8.57, 11.885], [4.264, 2.882, 6.207], [7.805, 0.562, 6.261], [8.265, 0.832, 7.806], [0.036, 2.239, 10.716], [5.29, 2.799, 9.772], [6.674, 5.05, 9.338], [6.435, 10.212, 6.257], [4.238, 3.925, 7.464], [1.59, 6.055, 11.587], [4.31, 6.599, 7.344], [1.272, 6.262, 9.982], [3.308, 7.849, 7.054], [2.249, 3.012, 12.48], [1.161, 7.679, 9.144], [9.99, 0.969, 9.899], [7.058, 3.302, 5.944], [8.107, 8.659, 10.651], [3.043, 6.751, 11.846], [5.545, 3.432, 5.327], [0.199, 7.421, 7.841], [9.368, 2.596, 11.841], [9.809, 5.373, 17.134], [1.824, 7.164, 18.861], [4.248, 3.745, 21.152], [0.366, 3.748, 22.626], [5.875, 8.986, 18.591], [3.207, 7.171, 17.343], [5.663, 5.5, 20.669], [3.134, 5.495, 20.864], [2.808, 0.244, 22.674], [7.054, 0.058, 18.217], [6.912, 1.994, 22.252], [0.714, 5.432, 18.612], [8.385, 5.495, 20.864], [6.912, 8.993, 22.252], [4.973, 10.451, 15.262], [1.637, 8.47, 16.737], [7.051, 7.309, 18.722], [8.057, 7.243, 22.676], [5.617, 3.748, 22.624], [5.661, 1.998, 20.667], [0.803, 0.832, 14.075], [1.663, 8.992, 22.254], [4.244, 2.07, 17.047], [9.77, 3.794, 19.105], [1.662, 5.494, 22.255], [4.249, 7.245, 21.153], [9.827, 0.306, 18.935], [9.385, 9.047, 17.167], [1.662, 1.994, 22.252], [0.367, 0.248, 22.625], [0.402, 6.982, 12.213], [9.5, 3.745, 21.152], [9.499, 7.246, 21.152], [0.366, 7.249, 22.628], [0.412, 1.998, 20.669], [9.922, 2.241, 17.134], [4.584, 3.734, 19.035], [8.455, 7.158, 17.188], [5.846, 5.488, 18.546], [3.135, 8.994, 20.864], [7.291, 5.403, 17.009], [8.42, 3.757, 17.512], [8.058, 0.243, 22.675], [1.799, 3.656, 18.492], [8.774, 0.539, 17.02], [4.515, 7.2, 19.034], [2.807, 7.242, 22.677], [3.134, 1.996, 20.863], [4.424, 5.538, 17.1], [8.384, 8.995, 20.864], [3.408, 0.279, 16.867], [2.808, 3.744, 22.678], [9.445, 7.008, 15.316], [9.498, 0.246, 21.151], [4.589, 0.309, 19.002], [5.796, 1.992, 18.474], [1.554, 6.684, 14.367], [4.248, 0.245, 21.151], [5.616, 0.249, 22.625], [0.413, 5.499, 20.67], [8.384, 1.996, 20.862], [5.616, 7.248, 22.628], [0.529, 8.908, 18.394], [0.413, 8.998, 20.668], [1.793, 0.391, 18.113], [2.195, 0.077, 15.213], [6.913, 5.494, 22.254], [5.663, 8.998, 20.669], [9.784, 7.211, 18.9], [7.034, 3.703, 18.914], [8.058, 3.744, 22.677], [0.679, 2.006, 18.649], [7.345, 2.126, 16.922], [0.354, 5.847, 15.357], [3.415, 3.882, 17.411], [10.402, 4.402, 14.557], [1.996, 8.56, 14.712], [5.429, 8.732, 15.118], [1.938, 2.549, 13.983], [6.118, 8.52, 13.57], [6.507, 2.32, 12.034], [4.299, 8.987, 17.287], [6.744, 8.328, 16.378], [3.866, 7.772, 15.136]]}, "structure_after_r2SCAN": {"cell_angstrom": [10.5, 10.5, 28.0], "elements": "O Si Si O O Si Si O O Si O O Si O O O O O Si O O O O O O O O O Si O O Si O O O Si Si O O O Si O O O Si O O Si O O Si Si Si O Si O O O O Si O O Si Si Si O Si Si O O O O O O Hf O Hf Hf O O O O Hf Hf O Hf O O O O O O Hf Hf O O Hf Hf O O Hf O O Hf Hf O O O O Hf Hf O O Hf O O Hf O O O O O Hf O O Hf O Hf O Hf O O O O Hf O O O Hf O O O O Hf O W Mg O Mg W O O O O O O", "tags": "011101000001011010001111010101010000000011110111101000111001010111011001112211222121221112221211221122122221111211211122121212111222221211221121111111111111", "positions_angstrom": [[0.079, 10.281, 7.675], [7.905, 3.068, 11.457], [7.045, 5.764, 10.792], [0.693, 3.408, 9.779], [1.404, 2.57, 7.471], [6.656, 3.45, 9.046], [5.028, 10.358, 7.039], [2.867, 2.865, 5.361], [10.083, 4.404, 7.694], [9.795, 4.608, 6.083], [2.537, 8.238, 8.443], [7.922, 2.835, 9.846], [1.362, 2.436, 5.849], [9.215, 8.99, 11.859], [4.731, 0.502, 11.024], [9.0, 10.304, 5.516], [7.946, 7.071, 10.551], [5.268, 10.115, 8.618], [1.043, 3.939, 8.271], [8.203, 4.44, 5.732], [8.768, 9.17, 9.267], [5.66, 6.21, 11.494], [1.332, 1.845, 11.713], [0.804, 8.735, 10.312], [4.459, 1.349, 6.735], [10.062, 0.475, 15.028], [0.972, 0.906, 5.459], [4.549, 8.308, 10.342], [0.024, 10.211, 6.037], [2.192, 5.573, 16.556], [4.045, 9.175, 6.506], [5.124, 2.075, 11.2], [6.815, 3.069, 7.515], [0.403, 8.743, 5.516], [2.076, 5.134, 7.876], [9.358, 0.05, 8.727], [3.682, 5.298, 8.098], [0.218, 3.483, 5.322], [10.279, 6.094, 5.633], [7.656, 1.917, 5.396], [4.324, 6.764, 10.787], [1.139, 9.422, 12.943], [7.766, 4.662, 11.741], [1.786, 4.506, 12.027], [0.621, 7.326, 6.256], [3.975, 5.632, 9.65], [3.865, 2.82, 11.904], [5.314, 9.726, 10.188], [6.792, 9.517, 10.802], [2.228, 7.192, 6.045], [0.28, 8.544, 11.865], [4.264, 2.882, 6.207], [7.805, 0.562, 6.261], [8.265, 0.832, 7.806], [0.069, 2.227, 10.715], [5.348, 2.758, 9.733], [6.714, 5.053, 9.348], [6.435, 10.212, 6.257], [4.238, 3.925, 7.464], [1.626, 6.057, 11.568], [4.31, 6.599, 7.344], [1.286, 6.25, 9.966], [3.308, 7.849, 7.054], [2.336, 3.023, 12.425], [1.169, 7.664, 9.135], [10.004, 0.959, 9.905], [7.058, 3.302, 5.944], [8.148, 8.666, 10.679], [3.065, 6.792, 11.789], [5.545, 3.432, 5.327], [0.199, 7.421, 7.841], [9.413, 2.6, 11.836], [10.255, 5.328, 17.004], [2.322, 7.082, 18.716], [4.78, 3.664, 20.996], [0.898, 3.666, 22.471], [6.332, 8.902, 18.43], [3.665, 7.085, 17.186], [6.195, 5.418, 20.513], [3.665, 5.413, 20.708], [3.339, 0.162, 22.519], [7.52, -0.015, 18.092], [7.443, 1.913, 22.097], [1.201, 5.358, 18.45], [8.917, 5.414, 20.708], [7.444, 8.912, 22.097], [5.406, 10.351, 15.076], [2.08, 8.393, 16.585], [7.533, 7.236, 18.613], [8.589, 7.162, 22.52], [6.148, 3.666, 22.468], [6.192, 1.916, 20.511], [1.138, 0.737, 13.973], [2.194, 8.911, 22.098], [4.741, 1.964, 16.882], [10.278, 3.71, 18.939], [2.194, 5.412, 22.099], [4.781, 7.164, 20.998], [10.323, 0.242, 18.793], [9.84, 8.976, 17.066], [2.194, 1.913, 22.096], [0.898, 0.166, 22.47], [0.411, 6.951, 12.192], [10.031, 3.664, 20.996], [10.03, 7.165, 20.997], [0.897, 7.168, 22.473], [0.943, 1.917, 20.513], [10.389, 2.155, 16.976], [5.084, 3.646, 18.872], [8.916, 7.097, 17.099], [6.325, 5.407, 18.391], [3.666, 8.912, 20.708], [7.752, 5.336, 16.876], [8.894, 3.684, 17.358], [8.589, 0.162, 22.519], [2.287, 3.584, 18.277], [9.222, 0.459, 16.905], [5.006, 7.129, 18.864], [3.339, 7.16, 22.521], [3.666, 1.915, 20.707], [4.873, 5.448, 16.956], [8.916, 8.914, 20.708], [3.872, 0.197, 16.675], [3.34, 3.663, 22.522], [9.838, 6.988, 15.202], [10.03, 0.164, 20.995], [5.076, 0.215, 18.844], [6.295, 1.894, 18.321], [1.895, 6.635, 14.17], [4.779, 0.164, 20.996], [6.147, 0.168, 22.469], [0.945, 5.418, 20.514], [8.916, 1.915, 20.707], [6.147, 7.167, 22.472], [1.009, 8.846, 18.249], [0.944, 8.917, 20.512], [2.268, 0.322, 17.93], [2.604, -0.004, 15.04], [7.444, 5.412, 22.098], [6.194, 8.917, 20.514], [10.285, 7.135, 18.763], [7.533, 3.624, 18.766], [8.59, 3.662, 22.521], [1.163, 1.942, 18.482], [7.805, 2.052, 16.784], [0.728, 5.813, 15.219], [3.933, 3.754, 17.251], [10.693, 4.38, 14.446], [2.407, 8.483, 14.572], [5.863, 8.627, 14.99], [2.142, 2.524, 13.932], [6.598, 8.38, 13.47], [6.558, 2.297, 12.002], [4.742, 8.907, 17.113], [7.158, 8.248, 16.284], [4.294, 7.672, 14.974]]}, "run_times": ["melt and quench of 2 cells with the learned potential PET-MAD, 64 runs (156 atoms): 2,168 to 6,032 s each on 4 vCPUs (AMD EPYC, Intel Xeon).", "r²SCAN relaxation, 128 runs (156 atoms): 76 to 901 s each on 16 vCPUs (AMD EPYC, Intel Xeon).", "HSE06 single point, 4 runs (156 atoms): 387 to 695 s each on 16 vCPUs (AMD EPYC)."]}